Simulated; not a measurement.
{"subject": "Segregation of B in place of Si to the metastable form of the coincidence interface of Si-terminated NiSi2(111) with O-terminated α-quartz SiO2(0001)", "series": ["Guests in place of Si at the metastable form of the coincidence interface of Si-terminated NiSi2(111) with O-terminated α-quartz SiO2(0001), in which the guest changes", "B in place of Si at the interfaces of NiSi2 (fluorite), in which the other material or the faces that meet changes"], "method": "Plane-wave PAW r²SCAN, at a cutoff of 540 eV, with no spin–orbit coupling, zero-point energy or entropy. The periodic cell has 179 sites and one guest for every 0.88 nm² of the interface, 10.1 Å from its images. Its size is fixed, and its second interface, whose atoms are held, is 16.7 Å away across the NiSi2. The learned potential PET-MAD proposed forms at the interface from 76 starts. r²SCAN relaxed 7 of those forms, mostly the likeliest to be lowest. The perfect crystal, in a cell of 96 sites, was searched likewise. Throughout, the perfect crystal included, the guest replaces one Si atom. It may prefer another sort of site, which isn't compared here. A guest beside a vacancy wasn't tried, and a large one may lie lower there. Nor was it tried on the sites of the SiO2 or inside that, where it may lie lower. Relaxations ran to 0.015 eV/Å, looser than the program's default, on 4 k-points with a Gaussian smearing of 0.25 eV. Each energy is a single point on 24 k-points, at a smearing of 0.15 eV, with a search for lower electronic states, extrapolated to no smearing. In those the program solves a few k-points and interpolates to the rest, which isn't its default, and the search's trials take a coarser mesh. The other cells' meshes are about as dense. The other methods are such single points on r²SCAN's lowest structures, scaled to their own volume of NiSi2: PBEsol (510 eV, lengths × 1.0007) and RPBE (510 eV, lengths × 1.0174). Neighbours are an element's atoms up to 1.25 times as far as its nearest. A segregation energy is a form's energy less that of the guest's lowest form in the perfect crystal, so a negative one means that the interface binds it. Whether the guest would dissolve or precipitate isn't tested.", "known_errors": "In our tests on 6 cases at interfaces, twice the area moved the lowest segregation energy by 0.04 eV on average (8% of the mean size, and at most 0.11 eV), and the change in the work of separation by 0.07 eV on average (8% of the mean size, and at most 0.18 eV). Harder searches on other potentials found a form over 0.05 eV lower, in the bulk or at the interface, in none of 20 random cases, and on the faces in 4 of 20. None of those tests had a compound wire or SiO2. ", "lab_check": "Too few measurements could be compared to pass or fail our segregation energies at interfaces. Against the only one, a loosely measured enthalpy at Al's interface with Al₂O₃, r²SCAN bound the guest too weakly, by 57% of the measured size.", "clean_interface": {"method": "r²SCAN", "surface_cells_of_wire_and_partner": [7, 4], "angle_between_their_shortest_lattice_vectors_deg": 19.1, "wire_strain_percent": 0, "partner_principal_strains_percent": [2.4, 2.4], "wire_thickness_A": 16.7, "partner_thickness_A": 10.9, "wire_atoms_in_a_full_layer": 21, "wire_atoms_added_at_the_interface": 6, "wires_outer_layers": [{"atoms": 27, "spacing_from_the_partners_first_layer_A": 3.19}], "pairs_across_the_interface": {"Ni-O": {"shortest_A": 3.21}, "Ni-Si": {"shortest_A": 3.96}, "Si-O": {"shortest_A": 1.61, "within_2.12_A": {"pairs_per_nm2": 9.1, "mean_A": 1.64}}, "Si-Si": {"shortest_A": 3.0}}, "a_layer_of_the_wire": "It has 3 planes, over which its values are means. The outermost plane is 1.78 Å from the partner's first layer.", "work_of_separation_J_m2": 5.47, "parted_face": "The faces keep the interface's own arrangement or number of atoms, so they aren't both perfect.", "work_of_adhesion_against_a_perfect_face_J_m2": 4.78, "work_of_parting_one_layer_within_the_wire_J_m2": 2.41, "bonds_that_the_partners_bare_face_formed_A": {"O-O": [1.45, 1.45]}, "partner": "Every layer of it has distorted, by 0.23 to 0.83 Å.", "found_by": "learned potentials' searches over translations and the number of the wire's formula units, with the lowest forms relaxed in r²SCAN. The orientation and termination were chosen, and the interface was kept sharp.", "antisites": "The clean interface already has Ni on a site of the crystal's Si (2.4 Å from the plane). Sites here are named by their atoms in the clean cell. So a guest or vacancy in such an atom's place is really on the other sublattice, and its binding includes that antisite's removal, while the other element in its place restores the crystal's order."}, "doubts": ["Some of these results are doubtful; see the notes after them."], "in_the_perfect_crystal": [{"form": "in place of Si", "r²SCAN": {"site_without_the_guest": {"neighbours": "4 Ni at a mean 2.33 Å and 6 Si at a mean 2.69 Å", "Voronoi_volume_A3": 14.0}, "guest_to_neighbours_A": {"Ni": [2.27, 2.27, 2.27, 2.27], "Si": [2.63, 2.63, 2.64, 2.64, 2.64, 2.64]}, "guest_Voronoi_volume_A3": 13.1, "largest_move_of_the_host_A": 0.06, "guest_Bader_charge_e": -0.14}}], "at_the_interface": [{"form": "in place of Si, 0.7 Å from the plane", "such_places_per_nm2": 1.14, "r²SCAN": {"site_without_the_guest": {"neighbours": "4 Si at a mean 2.40 Å, 1 Ni at a mean 2.40 Å and 7 O at a mean 3.43 Å", "Voronoi_volume_A3": 17.0}, "guest_to_neighbours_A": {"Si": [2.07, 2.12, 2.12, 2.13], "Ni": [2.25]}, "guest_Voronoi_volume_A3": 12.8, "largest_move_of_the_host_A": 0.59, "guest_Bader_charge_e": -1.34, "segregation_energy_eV": -1.05}}, {"form": "in place of Si, 0.3 Å from the plane, towards the SiO2 (the tightest site)", "such_places_per_nm2": 1.14, "r²SCAN": {"site_without_the_guest": {"neighbours": "2 O at a mean 1.62 Å and 1 Ni at a mean 2.13 Å", "Voronoi_volume_A3": 13.0}, "guest_to_neighbours_A": {"O": [1.38, 1.4]}, "guest_Voronoi_volume_A3": 11.1, "largest_move_of_the_host_A": 0.21, "guest_Bader_charge_e": 1.66, "segregation_energy_eV": -0.64}}, {"form": "in place of Si, on the plane", "such_places_per_nm2": 1.14, "r²SCAN": {"site_without_the_guest": {"neighbours": "2 O at a mean 1.63 Å", "Voronoi_volume_A3": 13.5}, "guest_off_that_site_A": 0.53, "guest_to_neighbours_A": {"O": [1.36, 1.37]}, "guest_Voronoi_volume_A3": 10.9, "largest_move_of_the_host_A": 0.36, "guest_Bader_charge_e": 1.35, "segregation_energy_eV": -0.49}}, {"form": "in place of Si, 0.6 Å from the plane, towards the SiO2", "such_places_per_nm2": 1.14, "r²SCAN": {"site_without_the_guest": {"neighbours": "2 O at a mean 1.65 Å", "Voronoi_volume_A3": 13.1}, "guest_off_that_site_A": 0.73, "guest_to_neighbours_A": {"O": [1.36, 1.37]}, "guest_Voronoi_volume_A3": 10.8, "largest_move_of_the_host_A": 0.58, "guest_Bader_charge_e": 1.3, "segregation_energy_eV": -0.22}}, {"form": "in place of Si, 2.1 Å from the plane (the roomiest site)", "such_places_per_nm2": 1.14, "r²SCAN": {"site_without_the_guest": {"neighbours": "3 Ni at a mean 2.31 Å and 3 Si at a mean 2.60 Å", "Voronoi_volume_A3": 22.1}, "guest_off_that_site_A": 0.56, "guest_to_neighbours_A": {"Ni": [2.1, 2.11, 2.17], "Si": [2.27, 2.29, 2.38]}, "guest_Voronoi_volume_A3": 18.1, "largest_move_of_the_host_A": 0.12, "guest_Bader_charge_e": -0.33, "segregation_energy_eV": -0.12}}, {"form": "in place of Si, 2.1 Å from the plane", "such_places_per_nm2": 1.14, "r²SCAN": {"site_without_the_guest": {"neighbours": "3 Ni at a mean 2.35 Å and 4 Si at a mean 2.57 Å", "Voronoi_volume_A3": 17.1}, "guest_to_neighbours_A": {"Si": [2.07, 2.22, 2.23], "Ni": [2.16, 2.34, 2.39]}, "guest_Voronoi_volume_A3": 13.1, "largest_move_of_the_host_A": 0.79, "guest_Bader_charge_e": -0.79, "segregation_energy_eV": -0.09}}], "lowest_form": {"segregation_energy_eV": {"r²SCAN": -1.05, "PBEsol": -1.21, "RPBE": -1.12}, "agreement": "The methods agree on the sign. In r²SCAN, PBEsol and RPBE the interface binds the guest. They span 0.16 eV, or 13% of the largest."}, "cohesion": {"method": "The cell is parted between its two materials by 13 Å of vacuum, with a dipole correction, and relaxed. The change in the work of separation is the guest's energy on the faces less that in its lowest form at the interface (Rice and Wang's measure), so a positive one strengthens it and a negative one embrittles it. This is ideal brittle parting, with no plasticity, and it matters only as far as the guest gathers there. r²SCAN relaxed 7 of the potential's forms on the faces. The two materials stay joined at the cell's second interface.", "lab_check": "This sort missed its lab check, of the sign of a guest's effect on adhesion. With the guest in the lowest form that counted on either face, r²SCAN (in some cases r²SCAN+rVV10) had the right sign in 12 of 13 cases where it lowers a measured adhesion, and in 6 of 11 where it raises one (3 of 11 before we found values on oxides' faces unsound, and stopped counting them). With the guest kept on the wire's face those were 9 of 13 and 9 of 11. Most of the measurements are loose, and a bare face can be far more reactive than a real one.", "doubts": ["The bare oxygen-rich face is far more reactive than a real one, and the lowest way of pairing its oxygens wasn't searched for.", "Some of these results are doubtful; see the notes after them."], "with_the_guest_on_the_face_of_the_wire": {"form": "in place of Si, 0.3 Å beneath the outermost plane of the face of NiSi2", "r²SCAN": {"site_without_the_guest": {"neighbours": "4 Si at a mean 2.40 Å and 1 Ni at a mean 2.60 Å"}, "guest_off_that_site_A": 0.47, "guest_to_neighbours_A": {"Si": [1.93, 2.0, 2.02], "Ni": [2.52]}, "largest_move_of_the_host_A": 0.51, "guest_Bader_charge_e": -1.66, "change_in_work_function_eV": 0.22, "segregation_energy_eV": -1.25}, "change_in_work_of_separation_eV_per_guest": {"r²SCAN": -0.2, "PBEsol": 0.15, "RPBE": -0.08}, "at_this_coverage": {"r²SCAN": {"J_m2": -0.04, "percent_of_the_clean_work": -0.7}}, "agreement": "The methods disagree on the sign. In r²SCAN and RPBE it lowers the work of this parting, which may not be the easiest. In PBEsol it raises the work of this parting, which may not be the easiest. They span 0.35 eV, or 175% of the largest."}, "with_the_guest_on_the_face_of_the_other_material": "No value is given. That parting may be the easier one.", "notes_on_the_results": {"doubts": ["Relaxed again without the guest, the host of the form on the NiSi2 ends in another form, 0.11 eV below the clean parted cell in r²SCAN. The guest's energies there count from that host. If it takes that form only once the guest has gone, they're too high by as much.", "In r²SCAN, PBEsol and RPBE, on the faces, the cell without the guest is magnetic, and the guest can change its moments.", "The clean NiSi2 parts more easily within itself, so this isn't where the joint would break, and its own atoms may also gain by staying on the other face.", "So its faces are metastable, and the value of a guest that disturbs them is unsure by up to about 1.2 eV."]}}, "structure": {"about": "The lowest form at the interface, relaxed in r²SCAN, in Å, from the guest outwards. The interface is normal to z.", "cell": [[9.52, 3.298, 0.0], [-7.616, 6.596, 0.0], [-0.165, -0.34, 27.524]], "atoms": "B 0.00 0.00 0.00; Si 0.34 1.86 0.83; Si 1.70 -0.38 -1.21; Si -0.03 -1.99 0.75; Si -1.81 -0.38 -1.06; Ni -0.10 0.70 -2.13; O -1.30 -1.91 1.80; O 1.86 1.84 1.50; Si -0.05 -1.49 -2.81; Si -0.01 2.95 -1.25; O 1.24 -2.65 1.59; O -0.53 2.84 1.82; Si -2.05 -0.74 2.64; O -2.88 0.41 1.82; O -0.93 0.09 3.45; Si -0.12 -3.46 -1.17; Ni -1.99 -2.40 -2.09; Ni 1.87 -2.54 -2.07; Si 1.73 1.94 -2.73; O 1.75 -0.04 3.35; Si 2.76 0.85 2.44; Si -2.02 1.77 -2.68; O 3.72 -0.11 1.53; Ni 3.51 0.83 -2.03; Si -4.10 0.49 0.72; Ni -3.86 0.74 -1.71; Ni -4.02 -1.40 -0.46; Si 0.44 0.14 4.31; Si -0.11 0.73 -4.36; Ni -1.97 3.90 -2.04; Si 3.81 -1.42 -2.60; Si 1.64 -4.02 2.36; Ni 1.85 4.18 -1.96; O -3.11 -1.54 3.57; Si -1.22 4.15 2.48; Si -3.88 2.98 -1.20; Si -4.00 -1.50 -2.76; Si 5.12 -0.12 0.65; O 0.57 1.57 5.03; Si 1.83 -2.54 -4.31; O 3.74 1.75 3.38; Ni -0.10 -1.47 -5.15; Si -2.03 -2.54 -4.32; O -2.58 3.60 3.15; O 0.33 -1.01 5.42; O -5.22 1.50 1.38; Si 3.67 0.74 -4.29; Ni 1.78 1.88 -5.10; Si -3.91 0.72 -4.14; O 2.57 -3.66 3.62; Ni 5.55 -0.34 -1.54; Ni -2.04 1.80 -5.09; Si -5.95 -0.36 -1.16; O -0.76 -3.37 5.04; Si 1.81 -0.35 -5.84; Si 1.81 4.09 -4.23; Si -2.03 -0.38 -5.88; O -3.15 1.81 5.07; O 6.04 -1.26 1.42; Si -0.72 -4.76 4.20; Si -3.60 3.18 4.30; Ni 3.72 -1.45 -5.10; Si -4.50 -1.66 4.39; Si -0.14 2.96 -5.81; Si -5.74 1.86 -2.62; Si -0.25 -2.33 6.16; Ni -3.95 -1.42 -5.10; Si 1.08 2.72 6.04; O 1.68 3.96 5.20; Si -0.09 -3.68 -5.82; O 3.88 -2.22 5.37; O -4.53 -0.45 5.45; O 4.98 0.20 5.13; Si -3.83 0.82 6.16; Si 5.61 -2.58 -4.28; O -0.22 3.22 6.86; O -1.48 -1.98 7.17; Si -0.11 -1.45 -7.44; Si -3.91 2.95 -5.85; Si 4.42 -0.92 6.15; O 3.14 -0.32 6.94; O 0.98 -2.91 7.01; O 2.27 2.17 6.99; O -2.72 0.31 7.22; Si 1.79 1.87 -7.41; Ni -5.77 1.83 -5.04; Si -2.03 1.82 -7.41; Si 7.46 -1.37 -2.49; Si 5.62 -0.35 -5.80; O -7.33 1.90 2.93; Si -5.84 -0.34 -5.86; Si 2.52 0.83 7.88; Ni 1.81 -0.34 -8.16; O 7.33 -1.81 3.63; Si 3.71 -1.46 -7.41; Ni -2.02 -0.37 -8.23; Si -2.21 -0.91 8.16; Si -3.94 -1.43 -7.41; O 1.06 0.49 8.47; Ni -0.14 2.95 -8.15; O -4.98 1.63 6.92; Ni -0.10 -3.66 -8.17; Si -1.07 4.13 7.88; Si -0.10 0.76 -8.95; Si 1.84 -3.96 7.87; Ni 7.52 -1.45 -5.03; O 5.63 -1.36 7.13; O -1.19 -0.43 9.31; O -2.07 3.10 8.68; Si 1.79 -2.54 -8.95; Si -2.01 -2.57 -8.99; Ni -3.92 2.94 -8.21; Si -5.81 1.84 -7.38; Si 3.71 0.76 -8.94; O -3.49 -1.53 8.96; O 2.90 -3.12 8.77; Si 0.17 0.28 9.81; O 3.55 1.00 9.11; Si -3.93 0.74 -9.00; Ni 5.62 -0.33 -8.13; Si 1.77 4.05 -8.97; Ni -5.84 -0.33 -8.21; Si 7.51 -1.45 -7.37; Si 1.81 -0.34 -10.51; O -0.27 1.63 10.61; Si -2.01 -0.37 -10.57; O 1.10 -0.65 10.76; Si 5.60 -2.52 -8.95; Si -0.12 2.98 -10.51; Si 4.28 -3.16 9.63; O 1.45 3.48 10.40; Si -0.11 -3.64 -10.53; Si -4.71 -1.79 9.97; O -6.82 1.73 8.71; Ni -0.08 0.77 -11.24; O -0.46 -3.78 10.70; O 4.68 -1.71 10.24; Si -3.93 2.95 -10.56; Ni 1.78 -2.52 -11.26; O -3.62 2.40 10.85; O 7.60 -1.65 8.81; Ni -2.02 -2.59 -11.32; Ni 3.70 0.77 -11.23; Si 0.48 2.77 11.56; Si 5.60 -0.33 -10.50; Ni -3.92 0.73 -11.33; O -5.27 -0.50 10.79; Si -5.84 -0.32 -10.56; Ni 1.75 4.07 -11.28; Si -0.12 -1.43 -12.04; Si -1.98 1.90 -12.00; O 5.28 0.49 11.19; Si 1.81 1.87 -12.12; Si 1.57 -0.62 12.35; Si -8.13 1.60 9.63; Si 3.69 -1.41 -12.11; Si -2.15 -0.63 12.56; Ni 5.59 -2.50 -11.24; Si -3.93 -1.49 -12.12; Si 5.20 -1.13 11.70; Si -0.34 -3.93 12.34; Si -4.10 2.61 12.42; Ni 1.70 1.60 13.14; Ni -0.32 -1.79 13.27; Si -5.85 1.87 -12.07; Ni -2.23 1.50 13.34; Si -5.95 -0.51 12.31; Si -0.07 0.82 -13.68; Ni 3.49 -1.72 13.16; Ni -4.09 -1.78 13.17; Si 1.77 -2.48 -13.75; Si -2.07 -2.65 -13.76; Si 3.70 0.78 -13.66; Si -3.98 0.76 -13.73; Si 1.74 4.12 -13.70; Si 7.46 -1.47 -12.25; Ni -6.04 1.59 13.22; Ni 7.22 -1.91 12.93; Si 5.54 -2.56 -13.68"}, "notes_on_the_results": {"doubts": ["The clean interface is only metastable. "]}, "run_times": ["relaxations with the learned potential PET-MAD, which propose the guest's sites, 3 runs (96 to 179 atoms): 50 to 1,232 s each on 16 vCPUs (AMD EPYC, Intel Xeon).", "r²SCAN relaxation, 14 runs (96 to 179 atoms): 122 to 1,867 s each on 8 vCPUs (AMD EPYC, Intel Xeon).", "r²SCAN single point, with a search for lower electronic states, in the DFT code, 2 runs (96 atoms): 524 to 570 s each on 8 vCPUs (AMD EPYC).", "PBEsol stresses of the perfect crystal, for its lattice, in the DFT code (3 atoms): 6 s on 16 vCPUs (AMD EPYC).", "PBEsol single point, with a search for lower electronic states, in the DFT code, 2 runs (96 atoms): 190 to 288 s each on 8 vCPUs (Intel Xeon).", "RPBE stresses of the perfect crystal, for its lattice, in the DFT code (3 atoms): 6 s on 16 vCPUs (AMD EPYC).", "RPBE single point, with a search for lower electronic states, in the DFT code, 2 runs (96 atoms): 368 to 429 s each on 8 vCPUs (AMD EPYC, Intel Xeon).", "r²SCAN single point, with a search for lower electronic states, in the DFT code, 7 runs (179 atoms): 718 to 1,954 s each on 16 vCPUs (AMD EPYC, AMD EPYC 9755, Intel Xeon).", "PBEsol single point, with a search for lower electronic states, in the DFT code, 2 runs (179 atoms): 380 to 597 s each on 16 vCPUs (Intel Xeon).", "RPBE single point, with a search for lower electronic states, in the DFT code, 2 runs (179 atoms): 441 to 1,218 s each on 16 vCPUs (AMD EPYC, Intel Xeon).", "r²SCAN relaxation, 6 runs (179 atoms): 1,012 to 2,246 s each on 16 vCPUs (AMD EPYC, Intel Xeon).", "r²SCAN relaxation, 9 runs (179 atoms): 28 to 48 s each on one H100.", "r²SCAN single point, with a search for lower electronic states, in the DFT code, 5 runs (179 atoms): 90 to 148 s each on one H100.", "PBEsol single point, with a search for lower electronic states, in the DFT code, 3 runs (179 atoms): 76 to 101 s each on one H100.", "RPBE single point, with a search for lower electronic states, in the DFT code, 3 runs (179 atoms): 77 to 96 s each on one H100.", "PBEsol single point, with a search for lower electronic states, in the DFT code (179 atoms): 77 s on one H200.", "RPBE single point, with a search for lower electronic states, in the DFT code (179 atoms): 77 s on one H200."]}